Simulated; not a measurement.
{"formula": "HoAsO4", "space_group": "I4_1/amd", "property": "point defect", "of": {"defect": "O vacancy"}, "method": {"name": "DD-RSH-CAM supercell at one k-point, with the atoms held where r²SCAN left them after a search in PBEsol, and corrected for its size", "program": "VASP 6.6.1, with our DFT code for the band gap and the permittivities, and pydefect 0.10.1 for the correction", "known_error": "Seven anion vacancies' levels were 0.2 eV from measured ones on average."}, "notes": ["Charges from +2 to 0 were calculated, in a supercell of 72 atoms whose images lie 9.9 Å apart. There, at one mean-value k-point, away from Γ, VASP relaxed six defect structures with PBEsol, and then, with r²SCAN, the best at each charge that the defect held. A relaxation stops, often at its first step in the second functional, once it is predicted to gain under 4 meV more in the first or 8 meV in the second, and that gain is counted. One that runs out of steps may have up to 50 meV left. The size correction (after Kumagai and Oba) uses a static permittivity of 8.8 to 10.1 by axis.", "In our tests on nine oxides of Zn, Cd or main-group metals, DD-RSH-CAM's gap was always wider than the measured one, by 0.7 eV on average. So this gap may be too wide, and levels may lie nearer one edge or both than is given.", "The remaining notes are on the crystal's structure and ground state.", "Ho is calculated as trivalent, with its 4f electrons held in the core, so their moment and levels are left out. Its PAW file is pslibrary's, regenerated with an added f projector that was set by agreement with VASP.", "The gap in r²SCAN is usually too narrow, but the 4f levels that are left out, above all Pr's and Tb's, can really lie inside a wide gap, and make the real one narrower still."], "caution": "Some of these results are doubtful; see the notes after them.", "structure": {"origin_choice": 2, "cell": {"a": 7.027, "c": 6.264}, "sites": [["Ho", "4a", 0, 0.75, 0.125], ["As", "4b", 0, 0.25, 0.375], ["O", "16h", 0, 0.068, 0.1995]], "relaxed_in": "r²SCAN", "starting_structure": "a calculated one from the Materials Project"}, "values": {"host_band_gap_eV": 8.12, "stable_charges": [2, 0], "further_charges_may_be_stable": true, "transition_levels": [{"charges": "+2/0", "above_valence_band_eV": 3.76, "below_conduction_band_eV": 4.35}]}, "ground_state": {"method": "r²SCAN", "program": "our DFT code", "energy_above_hull_meV_per_atom": 0, "magnetic_order_without_4f_moments": "none"}, "notes_on_the_results": {"notes": ["VASP then ran DD-RSH-CAM on three of the defect's structures and on the perfect cell, with the atoms held. Those are the states that were stable in r²SCAN or might become so, and the hybrid hasn't tested any other charge. The valence-band top is the perfect cell's highest level, moved by r²SCAN's step from its k-point to the true top, and the gap of 8.1 eV is DD-RSH-CAM's by our DFT code. The 4f electrons of Ho are held in the core, so any band edge, level or trapping that they would bring is left out. DD-RSH-CAM's share of exact exchange falls from 100% at short range to 30% at long range, which is the inverse of the crystal's electronic permittivity, and is half way between at 0.3 Å.", "As the Fermi level rises through the gap, the defect's charge goes from +2 to 0. (+2/0) lies 3.76 eV above the valence-band top and 4.35 eV below the conduction-band bottom. It takes more than one electron at once (negative U), and there the charge +1 lies 0.47 eV higher. No negative state was found to be stable in the gap.", "Counting from the valence-band top, the study from r²SCAN's energies, in HSE06's gap of 6.1 eV, has (+2/0) at 2.09 eV. That puts (+2/0) 3.99 eV below HSE06's conduction-band bottom.", "At a charge of +2, its nearest As (at first 1.69 Å away) moves about 0.9 Å outwards. At a charge of 0, its nearest As (at first 1.69 Å away) moves about 0.25 Å inwards.", "At a charge of +1, DD-RSH-CAM leaves a force of 2.1 eV/Å, net of any in the perfect cell, on an atom of a localised state that misses being stable by 0.47 eV, so that state might gain up to some tenths of an eV by relaxing.", "No run was made at a negative charge, since the search stops where PBEsol shows no level of the defect's own for more electrons, so such a state isn't ruled out.", "The remaining notes are on the crystal's structure and ground state.", "Only estimates put some other structures of this formula higher, so one may still be lower. They rest partly on a stored DFT result in our DFT code's r²SCAN+rVV10, shifted by a fit to the scale of our DFT code's r²SCAN, and partly on a structure that a learned potential relaxed, and DFT didn't."]}, "run_times": {"this_property": ["Our DFT code, r²SCAN DFPT permittivity and Born charges with their ground state (12 atoms, 4×4×4 k-mesh, 4×4×4 k-mesh for the field's response in a reduced basis, 8×8×8 k-mesh for the sum of the electric susceptibility): 1.9 min on 4 vCPUs (Intel Xeon 6975P-C).", "Our DFT code, RPA@r²SCAN dielectric matrix at one q-point with its ground state (12 atoms, 4 k-points, 645 empty bands, 150 eV screening cutoff): 8 s on 16 vCPUs (AMD EPYC).", "Our DFT code, DD-RSH-CAM single point (12 atoms, 32 k-points): 15 s on 16 vCPUs (AMD EPYC).", "Our DFT code, DD-RSH-CAM's screened stand-in single point with band energies (12 atoms, 32 k-points, bands at 2 k-points): 29 s on 16 vCPUs (AMD EPYC).", "Our DFT code, r²SCAN single point (12 atoms, 4×4×4 k-mesh): 6 s on 4 vCPUs (AMD EPYC).", "Our DFT code, HSE06 single point with band energies (12 atoms, 32 k-points, bands at 2 k-points): 26 s on 16 vCPUs (AMD EPYC).", "Our DFT code, r²SCAN single point with band energies (12 atoms, 5×5×5 k-mesh, bands at 4 k-points): 6 s on 4 vCPUs (AMD EPYC).", "Our DFT code, r²SCAN DFPT Γ-point phonons, permittivity and Born charges with their ground state (12 atoms, 4×4×4 k-mesh, 4×4×4 k-mesh for the field's response in a reduced basis, 8×8×8 k-mesh for the sum of the electric susceptibility): 3.0 min on 16 vCPUs (AMD EPYC).", "pydefect, finite-size charge corrections, 8 runs: 2 to 3 s each on 4 vCPUs (AMD EPYC), summing to 18 s.", "Its runs, timed or not, include those on the perfect crystal, and the semilocal search for the defect's structures."]}}